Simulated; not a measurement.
{"formula": "Pd6CuAl", "space_group": "P4/mmm", "property": "Bader charges", "method": {"name": "r²SCAN, with Bader's analysis of the density", "program": "our DFT code", "known_error": "In our tests on over 100 crystals, our DFT code's and VASP's mean charges of an element differed by 0.01 e in the median, and by about 0.3 e at most, in perchlorates, where our DFT code's match a calculation with all the electrons."}, "notes": ["A Bader charge is not an oxidation state: in a salt it's usually smaller, and in an alloy it also counts how the atoms share the space.", "Our own script averages the atoms' charges, and gives any maximum of the density on a bond between two like atoms of a non-metal or metalloid to those atoms.", "Electrons between the atoms, as in an electride, count as an atom's unless the density has a maximum there."], "structure": {"cell": {"a": 5.458, "c": 3.848}, "sites": [["Pd", "2e", 0, 0.5, 0.5], ["Pd", "4j", 0.251, 0.251, 0], ["Cu", "1b", 0, 0, 0.5], ["Al", "1d", 0.5, 0.5, 0.5]], "relaxed_in": "r²SCAN", "starting_structure": "a calculated one from the Alexandria database"}, "values": {"mean_charges_e": {"Pd": -0.36, "Cu": 0.3, "Al": 1.83}, "mean_basin_volumes_Å3": {"Pd": 16.1, "Cu": 11.4, "Al": 6.8}}, "ground_state": {"method": "r²SCAN", "program": "our DFT code", "energy_above_hull_meV_per_atom": 52, "magnetic_order": "none"}, "run_times": {"this_property": ["Our DFT code, r²SCAN single point with Bader charges (8 atoms, 784 k-points): 19 s on 4 vCPUs (AMD EPYC)."]}}